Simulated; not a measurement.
{"formula": "BaIrSn3", "space_group": "I4mm", "property": "surface energy and work function", "of": {"face": "(1 0 1)", "terminations": ["Ba, with Sn at 1.12 Å and Ir at 1.54 Å beneath it as cut", "Sn, with Sn at 0.78 Å and Ir at 1.82 Å beneath it as cut"]}, "method": {"name": "r²SCAN on a slab", "program": "our DFT code", "known_error": "In our r²SCAN tests, work functions were 0.2 eV too low on average and up to 0.7 (37 faces of 16 crystals), and five elements' mean surface energies within 21% of measurement; compounds' are untested."}, "notes": ["The surface stress is rough: in our test on one face of a metal, it went from 0.8 to 1.9 N/m with the mesh and the thickness.", "The cut breaks 20.2 Ba–Sn (3.56 to 3.71 Å), 10.1 Sn–Sn (3.12 to 3.46 Å), 6.7 Ba–Ir (3.87 Å) and 3.4 Ir–Sn (2.66 Å) bonds per nm², for the two new faces together.", "The slab's two sides differ, so its energy and stress are their means, and any pair of numbers is in the order of the terminations.", "The slab is bare and stoichiometric. A learned potential (PET-OMat) chose its cut and starting positions, from which r²SCAN relaxed it, with its middle held. A reconstruction may have been missed, and no other thickness was tried.", "The values leave out spin–orbit coupling."], "values": {"mean_surface_energy_J_per_m2": 0.84, "work_function_eV": [2.08, 4.36], "mean_tensile_surface_stress_averaged_over_directions_N_per_m": 1.1, "outer_atoms_move_out_from_slab_middle_A": [{"Ba": -0.19}, {"Sn": -0.04}]}, "structure": {"cell": {"a": 4.892, "c": 11.143}, "sites": [["Ba", "2a", 0, 0, 0], ["Ir", "2a", 0, 0, 0.3438], ["Sn", "2a", 0, 0, 0.5754], ["Sn", "4b", 0, 0.5, 0.2494]], "relaxed_in": "r²SCAN", "starting_structure": "a calculated one, made by putting other elements into a structure from the Materials Project or the Crystallography Open Database and relaxing it with the learned potential PET-OMat", "slab": {"atoms": 15, "thickness_A": 13.4, "surface_cell": {"a": 4.89, "b": 6.56, "gamma": 111.9}}}, "ground_state": {"method": "r²SCAN", "program": "our DFT code", "energy_above_hull_meV_per_atom": 0, "magnetic_order": "none"}, "repeats": [{"of": "a slab", "report": ["VASP repeated this slab, with its atoms where our DFT code left them. Its figures, with our DFT code's in brackets, are: surface energy 0.83 J/m² (0.84 J/m²); surface stress 1.1 N/m (1.1 N/m); work function 2.08 and 4.36 eV (2.08 and 4.36 eV).", "Its runs were for 2 slabs together."]}], "notes_on_the_results": {"notes": ["Another cut of this face gives 0.82 J/m², as the mean of its two sides."]}, "run_times": {"this_property": ["The learned potential PET-OMat, first guess at the structure, which DFT may not use (5 atoms): 10 s on 4 vCPUs (AMD EPYC).", "The learned potential PET-OMat, screening and relaxations of candidate slabs, 3 runs (at most 112 atoms): from 28 s (1 face) to 2.6 min (12 faces) on 16 vCPUs, summing to 3.6 min.", "Our DFT code, r²SCAN relaxation in a fixed cell, 5 runs (cell with vacuum): from 27 s (15 atoms, 64 k-points, 5 steps) to 2.2 min (30 atoms, 24 k-points, 7 steps) on 16 vCPUs, summing to 6.2 min.", "Our DFT code, r²SCAN single point, 8 runs: from 28 s (15 atoms, 144 k-points, cell with vacuum) to 93 s (30 atoms, 54 k-points, cell with vacuum) on 16 vCPUs (Intel Xeon), summing to 8.6 min.", "Our DFT code, r²SCAN single point, 2 runs (5 atoms): 21 s (12×12×12 k-mesh) and 78 s (2,160 k-points) on 4 vCPUs (Intel Xeon).", "Together these used 5.0 vCPU-hours.", "These runs were for 5 cuts of its faces together."]}}